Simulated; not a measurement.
{"formula": "UNpZr2N4", "space_group": "P2/m", "property": "band gap", "method": {"name": "HSE06, without phonons or spin–orbit coupling", "program": "dft", "known_error": "In our tests HSE06 left no gap in two magnets that are measured to have one of about 1 eV or more."}, "notes": ["The calculation keeps the crystal's symmetry, so it could miss a gap that needs orbitals or charges to order, or atoms to pair.", "The remaining notes are on the crystal's structure and ground state.", "A partly filled 5f shell has several states in r²SCAN, and a calculation can end in one that is up to 0.1 eV per atom above the lowest, with another gap and another ranking of the magnetic orders. In our tests, r²SCAN's volumes for metals with moments on uranium, plutonium or americium ran from 6% too small to 15% too large. In our tests against measurement, r²SCAN bound U₂N₃ too strongly, by 0.12 to 0.15 eV per atom, though it had UN's formation energy right.", "The ground state's moments on uranium and neptunium are the spins alone, without the orbital moments that spin–orbit coupling brings. The real moments on uranium and neptunium, and their order, may be quite different, and in many such metals they vanish.", "DFT can miss strong correlation in the 5f bands of uranium and neptunium, so the real states at the Fermi level may be quite different.", "r²SCAN can give a metal moments that are too large, or that the real one lacks, and can choose the wrong order."], "structure": {"cell": {"a": 5.725, "b": 3.312, "c": 5.953, "beta": 108.81}, "sites": [["U", "1a", 0, 0, 0], ["Np", "1e", 0.5, 0.5, 0], ["Zr", "1f", 0, 0.5, 0.5], ["Zr", "1g", 0.5, 0, 0.5], ["N", "2m", 0.2388, 0, 0.7262], ["N", "2n", 0.2535, 0.5, 0.2728]], "relaxed_in": "r²SCAN", "starting_structure": "a calculated one from the Alexandria database"}, "values": {"band_gap_eV": 0.0}, "ground_state": {"method": "r²SCAN", "program": "dft", "energy_above_hull_meV_per_atom": 0, "band_gap_eV": 0.0, "band_gap_with_spin_orbit_eV": 0.0, "magnetic_order": "ferromagnetic"}, "notes_on_the_results": {"notes": ["Neither spin has a gap at the Fermi level in HSE06."]}, "run_times": {"this_property": ["HSE06 single point with band energies, 3 runs (8 atoms, 128 k-points, bands at 10 k-points, spin-polarised): 9.4 to 21 min each on 16 vCPUs, summing to 40 min.", "PBEsol+U single point, 3 runs (8 atoms, 45 k-points, spin-polarised): 16 s to 1.7 min each on 4 vCPUs (Intel Xeon), summing to 2.3 min.", "PBEsol+U search for the lowest filling of the orbitals (8 atoms, 45 k-points, spin-polarised, light settings): 67 s on 4 vCPUs (Intel Xeon).", "HSE06 single point with band energies, with its SCF unconverged, 3 runs (8 atoms, 128 k-points, bands at 10 k-points, spin-polarised): 1.8 to 3.8 min each on 16 vCPUs (Intel Xeon), summing to 8.0 min.", "Together these used 13 vCPU-hours."]}}